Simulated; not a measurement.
{"formula": "Mn2Si", "space_group": "I4/mmm", "property": "electric field gradients and quadrupole couplings", "method": {"name": "r²SCAN", "program": "dft", "known_error": "In our tests on 74 crystals, none a known magnet or with a U, 83 quadrupole couplings lay typically 10% from the measured ones, but small ones can be far off, and in four salts with nearly degenerate d orbitals Fe's Mössbauer splittings were mostly 1.6 to 3 times too large."}, "notes": ["The gradients are for atoms at rest. Vzz is the tensor's principal value of largest size. A coupling is the size of eQVzz/h, for the isotope's tabulated quadrupole moment Q (Stone, IAEA, INDC(NDS)-0833, 2021).", "The gradients are those of the magnetic state, whose order, uneven filling of the orbitals or slight distortion can give a site a gradient or an asymmetry that the structure's symmetry forbids. Where it makes a site's atoms differ, the largest is given. An NQR line leaves out the hyperfine field of that order, which would split it.", "The remaining notes are on the crystal's structure and ground state.", "r²SCAN can give a metal moments that are too large, or that the real one lacks, and can choose the wrong order."], "caution": "Some of these results are doubtful; see the notes after them.", "values": {"sites": {"Mn": {"Vzz_1e21_V_per_m2": 2.41, "asymmetry": 0.0, "Vzz_axis": "along c", "isotope": "55Mn", "quadrupole_coupling_size_MHz": 19.3, "highest_NQR_line_MHz": 5.78}, "Si": {"Vzz_1e21_V_per_m2": -3.44, "asymmetry": 0.0}}}, "structure": {"cell": {"a": 2.642, "c": 10.293}, "sites": [["Mn", "4e", 0, 0, 0.3421], ["Si", "2a", 0, 0, 0]], "relaxed_in": "r²SCAN", "starting_structure": "a calculated one from the Alexandria database"}, "ground_state": {"method": "r²SCAN", "program": "dft", "energy_above_hull_meV_per_atom": 141, "magnetic_order": "antiferromagnetic"}, "notes_on_the_results": {"notes": ["By Löwdin's projections, Mn's d orbitals hold 5.89 electrons, and dxy + dx²−y² − (dxz + dyz)/2 − dz² is +0.10, with z along the axis of Vzz. These counts move charge from anions to cations, so they compare only between sites with like neighbours, and to about 0.03 electron. A positive imbalance makes Vzz more positive, but uneven p orbitals, which aren't counted, often outweigh it.", "At Si, a coarser mesh of k-points may change the gradient by up to a quarter, or by 0.04 × 10²¹ V/m² where it is small.", "The remaining notes are on the crystal's structure and ground state.", "The crystal's relaxation moved far from the starting structure.", "Another structure of this formula, one built by analogy with a form of Ni₂Si, in space group Pnma, lies 63 meV per atom below the crystal."]}, "run_times": {"this_property": ["r²SCAN single point with electric field gradients, 2 runs (3 atoms, spin-polarised): 25 s (11,979 k-points) and 57 s (30,375 k-points) on 16 vCPUs (AMD EPYC).", "r²SCAN single point (3 atoms, 6,561 k-points, spin-polarised): 61 s on 4 vCPUs (AMD EPYC).", "Together these used 26 vCPU-minutes."]}}